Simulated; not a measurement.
{"formula": "HfCoNiGa", "space_group": "F-43m", "property": "magnetocrystalline anisotropy and orbital moments", "method": {"name": "r²SCAN with spin–orbit coupling, by second variation with a local stand-in for r²SCAN's exchange–correlation kernel in the spins' response", "program": "dft", "known_error": "We haven't tested its orbital moments against measurements."}, "notes": ["Orbital moments are means over a site's atoms, within atomic spheres, in second variation, and positive where parallel to the atom's spin.", "The finest k-mesh has 729 points, with 44 empty bands and a smearing of 0.1 eV.", "The remaining notes are on the crystal's structure and ground state.", "r²SCAN puts the magnetic metals Cr, Fe and Co too low in energy beside many of their compounds, so one that has been made can seem unstable, most of all where that element is among its competing phases.", "r²SCAN can give a metal moments that are too large, or that the real one lacks, and can choose the wrong order."], "structure": {"cell": {"a": 6.043}, "sites": [["Hf", "4a", 0, 0, 0], ["Co", "4c", 0.25, 0.25, 0.25], ["Ni", "4d", 0.75, 0.75, 0.75], ["Ga", "4b", 0.5, 0.5, 0.5]], "relaxed_in": "r²SCAN", "starting_structure": "a calculated one from the Open Quantum Materials Database"}, "values": {"anisotropy_constant_MJ_per_m3": null, "spin_magnetisation_T": 0.42, "orbital_moments_μB": {"spins along a": {"Hf": -0.003, "Co": 0.058, "Ni": 0.042}}}, "ground_state": {"method": "r²SCAN", "program": "dft", "energy_above_hull_meV_per_atom": 23, "magnetic_order": "ferromagnetic"}, "notes_on_the_results": {"notes": ["Spin–orbit coupling is added to the collinear state by second variation. In r²SCAN the spin moments within atomic spheres are Hf −0.03, Co 1.47, Ni 0.60, Ga 0.04 μB.", "The crystal and its order are cubic, so to second order in the coupling no direction is favoured. The fourth-order constant that is left isn't calculated. In a metal it is usually some hundredths of a MJ/m³, but can be much more where an atom has a large orbital moment."]}, "run_times": {"this_property": ["r²SCAN single point with force-theorem magnetic anisotropy (4 atoms, 9×9×9 k-mesh, spin-polarised): 31 s on 4 vCPUs (AMD EPYC)."]}}